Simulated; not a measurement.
{"subject": "SiGe with B on 3.7% of the Ge sites (8.7×10²⁰ cm⁻³)", "series": ["Dopants on 3.7% of the Ge sites of SiGe (8.7×10²⁰ cm⁻³)", "B on Ge in SiGe"], "host": {"name": "SiGe", "space_group": "F-43m", "conventional_vectors_ang": {"a": [5.547, 0.0, 0.0], "b": [0.0, 5.547, 0.0], "c": [0.0, 0.0, 5.547]}, "about": "Its lattice was relaxed beforehand in our DFT code, with r²SCAN. It's an ordered model of an alloy whose real crystals are usually disordered.", "conduction_edge_at": "0.83 of the way from Γ to X", "valence_edge_at": "Γ"}, "cell": {"about": "One neutral dopant in a periodic cell with the undoped lattice, so the dopants form an ordered array, all of them substitutional, with no pairs, clusters or compensating defects. It doesn't show whether so much can be dissolved, or how much of it would be active in a real sample. In particular, one neutral dopant can't form a negative DX centre by taking another's electron.", "formula": "Ge26Si27B", "nearest_dopants_apart_ang": 11.8, "vectors_ang": [[0.0, 8.32, 8.32], [8.32, 0.0, 8.32], [8.32, 8.32, 0.0]]}, "structure": {"method": "r²SCAN in VASP 6.6.1 (our patched build), on a k-mesh of 3×3×3, through Γ, with our own optimiser. PBEsol first relaxed 6 starts with no symmetry in a cell of 64 atoms: the dopant on its site, with its neighbours moved out or in, with a bond broken in either of two ways, and shaken. r²SCAN then relaxed the lowest few there, each with the symmetry that it nearly had, and the best once more with no symmetry and a bond stretched. The lowest, and up to three others that might be lower at this concentration, were then relaxed in this cell. A form with less symmetry is taken only if it's lower by about 0.03 eV. In r²SCAN, a dopant whose valence differs from the replaced atom's began with a moment, and unless one is given lost it, or was lower without it. A hybrid's own relaxation, which wasn't run, might trap a carrier that this leaves free.", "site": "Ge site, beside 4 Si", "point_group": "-43m", "keeps_the_site's_symmetry": true, "dopant's_move_ang": 0.0, "bonds_ang": ["Si 2.113", "Si 2.113", "Si 2.113", "Si 2.113"], "the_replaced_atom's_bonds_ang": ["Si 2.402", "Si 2.402", "Si 2.402", "Si 2.402"], "atoms_near_the_dopant_ang": ["B 0.000 0.000 0.000", "Si 1.220 -1.220 -1.220", "Si -1.220 1.220 -1.220", "Si -1.220 -1.220 1.220", "Si 1.220 1.220 1.220", "Ge 2.730 2.730 0.019", "Ge -2.730 -2.730 0.019", "Ge 2.730 0.019 2.730", "Ge -0.019 -2.730 2.730", "Ge -2.730 0.019 -2.730", "Ge -0.019 2.730 -2.730", "Ge 0.019 2.730 2.730", "Ge -2.730 -0.019 2.730", "Ge -2.730 2.730 -0.019", "Ge 0.019 -2.730 -2.730", "Ge 2.730 -0.019 -2.730", "Ge 2.730 -2.730 -0.019"]}, "lattice_strain": {"method": "r²SCAN in VASP 6.6.1 (our patched build): the doped cell's stress, less the undoped cell's and corrected for the plane waves' cutoff and the forces left on its atoms, over the host's stiffness. This is the strain that would free the cell, to first order, averaged over the dopant's orientations. It includes the free carriers' own effect. The bands below are at the undoped lattice, and the gap's further change is the undoped host's under this strain, in r²SCAN.", "known_error": "Against measured lattices, for 17 dopants in Si, Ge, diamond, GaAs, GaSb and two oxides, the median error in the strain over the dopants' density was 0.25 Å³, or 9%, with every sign right, which passed our check. In those oxides, Nb's in SrTiO₃ was 1% too large, and Sn's in In₂O₃ 37% too small. It has no layered host.", "mean_linear_strain_percent": -0.605, "linear_strain_over_the_dopants'_density_ang3": -6.97, "gap's_further_change_eV": -0.028}, "bands": {"method": "Each method is a self-consistent run in VASP 6.6.1 (our patched build) on the structure above, with a Gaussian smearing of 0.08 eV and no spin–orbit coupling. Our own script unfolds its orbitals by projecting them on the host's Bloch states. A doped cell's band edge is where most of the weight of the host's edge state has gone, so the dopant's own states may lie in the gap beyond it. Where the dopant splits degenerate states, an edge or valley is the mean of those that fold onto one k-point of the cell. Changes are from the same cell with no dopant, and an edge's own shift is against the mean potential at the cores of the host's atoms beyond the dopant's neighbours. A share on an atom is that of the weight within all the atoms' spheres. Carriers count as free where over half of their orbital (or 35%, if that gives a whole number of them) lies on the host's few states nearest the edge, or nearly all on its nearest dozen, and the edge itself holds some. Two filled orbitals that share one such state evenly count as one. The plane waves reach 330 eV, with the PAW files B_GW, Ge_GW and Si_GW. The undoped host's Fermi surface for that many carriers comes from fine k-meshes of its primitive cell, in the same method, at 0 K, and gives the rigid bands' values. The unfolded band's shift and slope at 4 pairs of k-points then give the values with the dopant, and those with the same carriers in a uniform background in its place. Those points lie away from the array's Bragg planes, on HSE06's surface for the nearest of 0.5, 1, 2 or 3 carriers in the cell. An ordered array also slows an orbital just by mixing in the host's states that it folds nearby, as a random alloy wouldn't. So the slope is divided by that which the same mixture of up to 14 of the nearest would have in the rigid bands. The Fermi level and the edges keep the array's repulsion between those states, except among nearly level ones, whose mean is taken. The optical mass is ne²/ε₀ωp², with ωp unscreened, so a measured plasma edge lies lower by about √ε∞. It has no enhancement by phonons. None of these functionals has the carriers' dynamical screening, which narrows a real doped crystal's gap, and only the hybrid has part of their exchange. The array folds host states near the valence edge onto each other, and the dopant's self-consistent potential mixes them. The scattering potential is the root-mean-square matrix element between those that first become nearly level, about 0.43 eV from the edge and 0.65 Å⁻¹ apart, times the cell's volume. Where a second band is nearly level at the same wavevector, the mean includes the element with it too, which may be zero by symmetry. In the Born approximation the rate of scattering between them goes as its square. It isn't a mobility, and says nothing of scattering between other states. It's left out where the dopant mixes them strongly with further levels.", "known_error": "The masses missed our check against measured plasma energies: for 10 pairs of host and dopant, HSE06's median error was 32%, and the meta-GGAs' 19 to 34%. In HSE06, Mo in In₂O₃ got no mass, and counts as a miss. P in Ge was within 1%, Sn in In₂O₃ about 10% too light, C in GaAs 45% too heavy, and Nb in SrTiO₃ 65% too light. Two labs' masses for Al in ZnO themselves differ by a factor of 1.8. The rise of the absorption edge, or of the Fermi level over the valence edge, missed our check: for 10 donors in oxides and GaN, HSE06's was always above the measured one, by a median of 0.24 eV, or 82%, and the meta-GGAs' by 0.23 to 0.29 eV. It had the right order in 39 of the 41 pairs of one lab's samples that differ by over 0.05 eV. The gap's narrowing by carriers missed our check: for Si in β-Ga₂O₃ and Zn in GaAs, HSE06 gave only about 12% of that inferred from measurements, and the meta-GGAs about 5%. In our tests on F in ZnO and Al in Si, a cutoff of 620 eV with finer grids moved the meta-GGAs' change of gap, Fermi level and mass by at most 1%. For Al in 54 atoms of Si, a finer k-mesh moved HSE06's by 3%, 1% and under 1%. The array's shape matters. For 147 dopants in two shapes of cell, scaled to one concentration, r²SCAN's change of gap differed by a median of 0.012 eV (28% of it), and for one in ten by over 0.04 eV, or more than its own size. Between two shapes of cell, for 120 donors and acceptors in r²SCAN, the dopant's effect on the Fermi level differed by a median of 0.006 eV (2% of its depth), and for one in ten by over 0.04 eV (9%). Its effect on the mass differed by under 4% of the mass for nine in ten.", "HSE06, a screened hybrid": {"k_mesh": "2×2×2, through Γ", "spin": "It was run without spin.", "outcome": "Each dopant gives 1 free hole to the host's valence band, or 8.7×10²⁰ cm⁻³.", "undoped_gap_eV": 1.1, "gap_change_eV": -0.059, "conduction_edge": {"shift_eV": 0.045, "weight_kept_percent": 98, "on_the_dopant_percent": 0.5}, "valence_edge": {"shift_eV": 0.104, "weight_kept_percent": 99, "on_the_dopant_percent": 1.7}, "next_valleys": [{"band": "conduction", "at": "L", "from_the_edge_when_undoped_eV": 0.43, "change_eV": -0.018}], "free_holes": {"with_the_dopant": {"fermi_level_below_the_valence_edge_eV": 0.328, "fermi_level_below_the_conduction_edge_eV": 1.37, "optical_mass_in_electron_masses": 0.324, "unscreened_plasma_energy_eV": 1.92}, "undoped_in_a_uniform_background": {"gap_change_eV": -0.012, "fermi_level_below_the_valence_edge_eV": 0.334, "optical_mass_in_electron_masses": 0.321, "unscreened_plasma_energy_eV": 1.93}, "undoped_with_rigid_bands": {"fermi_level_below_the_valence_edge_eV": 0.323, "optical_mass_in_electron_masses": 0.324, "unscreened_plasma_energy_eV": 1.92, "states_at_the_fermi_level_per_eV_cm3": 4.3e+21}}, "band_at_the_fermi_surface": {"slope_over_the_undoped_band's": 1.0, "at_each_pair_of_k_points": [1.01, 1.0, 1.0, 1.0], "with_only_the_seven_nearest_put_down_to_the_array": 1.0, "with_the_array's_own_slowing": 1.0, "weight_kept_percent": 99, "on_the_dopant_percent": 1.7, "mostly_in_its_shell": "p", "on_the_replaced_atom_when_undoped_percent": 2.2}, "scattering_potential_for_holes_eV_ang3": 11.0}, "r²SCAN, a meta-GGA": {"k_mesh": "6×6×6, through Γ", "spin": "It was run without spin.", "outcome": "Each dopant gives 1 free hole to the host's valence band, or 8.7×10²⁰ cm⁻³.", "undoped_gap_eV": 0.774, "gap_change_eV": -0.025, "conduction_edge": {"shift_eV": 0.041, "weight_kept_percent": 98, "on_the_dopant_percent": 0.6}, "valence_edge": {"shift_eV": 0.066, "weight_kept_percent": 99, "on_the_dopant_percent": 1.8}, "next_valleys": [{"band": "conduction", "at": "L", "from_the_edge_when_undoped_eV": 0.421, "change_eV": -0.02}], "free_holes": {"with_the_dopant": {"fermi_level_below_the_valence_edge_eV": 0.322, "fermi_level_below_the_conduction_edge_eV": 1.071, "optical_mass_in_electron_masses": 0.323, "unscreened_plasma_energy_eV": 1.92}, "undoped_in_a_uniform_background": {"gap_change_eV": 0.019, "fermi_level_below_the_valence_edge_eV": 0.328, "optical_mass_in_electron_masses": 0.321, "unscreened_plasma_energy_eV": 1.93}, "undoped_with_rigid_bands": {"fermi_level_below_the_valence_edge_eV": 0.328, "optical_mass_in_electron_masses": 0.32, "unscreened_plasma_energy_eV": 1.93, "states_at_the_fermi_level_per_eV_cm3": 4.3e+21}, "rigid_bands'_change_with_spin_orbit_coupling": {"fermi_level's_depth_eV": 0.055, "optical_mass_percent": 8}}, "band_at_the_fermi_surface": {"slope_over_the_undoped_band's": 0.99, "at_each_pair_of_k_points": [0.99, 0.99, 0.99, 0.99], "with_only_the_seven_nearest_put_down_to_the_array": 0.99, "with_the_array's_own_slowing": 0.98, "weight_kept_percent": 99, "on_the_dopant_percent": 1.8, "mostly_in_its_shell": "p", "on_the_replaced_atom_when_undoped_percent": 2.2}, "scattering_potential_for_holes_eV_ang3": 10.0}, "TASK, a meta-GGA made for band gaps": {"k_mesh": "6×6×6, through Γ", "spin": "It was run without spin.", "outcome": "Each dopant gives 1 free hole to the host's valence band, or 8.7×10²⁰ cm⁻³.", "undoped_gap_eV": 1.105, "gap_change_eV": -0.037, "conduction_edge": {"shift_eV": 0.04, "weight_kept_percent": 97, "on_the_dopant_percent": 0.5}, "valence_edge": {"shift_eV": 0.077, "weight_kept_percent": 99, "on_the_dopant_percent": 1.8}, "next_valleys": [{"band": "conduction", "at": "L", "from_the_edge_when_undoped_eV": 0.541, "change_eV": -0.022}], "free_holes": {"with_the_dopant": {"fermi_level_below_the_valence_edge_eV": 0.358, "fermi_level_below_the_conduction_edge_eV": 1.426, "optical_mass_in_electron_masses": 0.3, "unscreened_plasma_energy_eV": 2.0}, "undoped_in_a_uniform_background": {"gap_change_eV": 0.021, "fermi_level_below_the_valence_edge_eV": 0.364, "optical_mass_in_electron_masses": 0.297, "unscreened_plasma_energy_eV": 2.01}, "undoped_with_rigid_bands": {"fermi_level_below_the_valence_edge_eV": 0.364, "optical_mass_in_electron_masses": 0.297, "unscreened_plasma_energy_eV": 2.01, "states_at_the_fermi_level_per_eV_cm3": 3.9e+21}}, "band_at_the_fermi_surface": {"slope_over_the_undoped_band's": 0.99, "at_each_pair_of_k_points": [0.99, 0.99, 0.99, 0.99], "with_only_the_seven_nearest_put_down_to_the_array": 0.99, "with_the_array's_own_slowing": 0.98, "weight_kept_percent": 99, "on_the_dopant_percent": 1.7, "mostly_in_its_shell": "p", "on_the_replaced_atom_when_undoped_percent": 2.2}, "scattering_potential_for_holes_eV_ang3": 11.0}, "LAK, a meta-GGA made for gaps and bonding": {"k_mesh": "6×6×6, through Γ", "spin": "It was run without spin.", "outcome": "Each dopant gives 1 free hole to the host's valence band, or 8.7×10²⁰ cm⁻³.", "undoped_gap_eV": 1.111, "gap_change_eV": -0.026, "conduction_edge": {"shift_eV": 0.049, "weight_kept_percent": 98, "on_the_dopant_percent": 0.5}, "valence_edge": {"shift_eV": 0.075, "weight_kept_percent": 99, "on_the_dopant_percent": 1.8}, "next_valleys": [{"band": "conduction", "at": "L", "from_the_edge_when_undoped_eV": 0.451, "change_eV": -0.025}], "free_holes": {"with_the_dopant": {"fermi_level_below_the_valence_edge_eV": 0.314, "fermi_level_below_the_conduction_edge_eV": 1.399, "optical_mass_in_electron_masses": 0.341, "unscreened_plasma_energy_eV": 1.87}, "undoped_in_a_uniform_background": {"gap_change_eV": 0.018, "fermi_level_below_the_valence_edge_eV": 0.32, "optical_mass_in_electron_masses": 0.338, "unscreened_plasma_energy_eV": 1.88}, "undoped_with_rigid_bands": {"fermi_level_below_the_valence_edge_eV": 0.321, "optical_mass_in_electron_masses": 0.337, "unscreened_plasma_energy_eV": 1.88, "states_at_the_fermi_level_per_eV_cm3": 4.4e+21}}, "band_at_the_fermi_surface": {"slope_over_the_undoped_band's": 0.99, "at_each_pair_of_k_points": [0.99, 0.99, 0.99, 0.99], "with_only_the_seven_nearest_put_down_to_the_array": 0.99, "with_the_array's_own_slowing": 0.98, "weight_kept_percent": 99, "on_the_dopant_percent": 1.8, "mostly_in_its_shell": "p", "on_the_replaced_atom_when_undoped_percent": 2.2}, "scattering_potential_for_holes_eV_ang3": 11.0}, "agreement": "The methods agree on the number of free carriers. At the undoped lattice the gap narrows in HSE06, r²SCAN, TASK and LAK. Against the rigid bands', the optical mass changes by no more than 8% in HSE06, r²SCAN, TASK and LAK."}, "run_times": ["PBEsol relaxation of a doped cell in VASP, 6 runs (64 atoms): 305 to 545 s each on 8 vCPUs (AMD EPYC).", "r²SCAN relaxation of a doped cell in VASP (64 atoms): 476 s on 16 vCPUs (AMD EPYC).", "r²SCAN relaxation of a doped cell in VASP (64 atoms): 1,662 s on 32 vCPUs (AMD EPYC).", "r²SCAN relaxation of a doped cell in VASP (54 atoms): 761 s on 8 vCPUs (AMD EPYC).", "r²SCAN bands of the doped cell in VASP (54 atoms): 653 s on 16 vCPUs (AMD EPYC).", "r²SCAN stress of the doped cell in VASP (54 atoms): 606 s on 16 vCPUs (Intel Xeon).", "r²SCAN stress of the undoped cell in VASP (54 atoms): 821 s on 16 vCPUs (AMD EPYC).", "r²SCAN bands of the undoped cell in VASP (54 atoms): 612 s on 16 vCPUs (AMD EPYC).", "r²SCAN bands of the undoped cell with carriers in a uniform background in VASP (54 atoms): 446 s on 16 vCPUs (AMD EPYC).", "TASK bands of the doped cell in VASP (54 atoms): 717 s on 16 vCPUs (AMD EPYC).", "TASK bands of the undoped cell in VASP (54 atoms): 549 s on 16 vCPUs (Intel Xeon).", "TASK bands of the undoped cell with carriers in a uniform background in VASP (54 atoms): 680 s on 16 vCPUs (AMD EPYC).", "LAK bands of the doped cell in VASP (54 atoms): 644 s on 16 vCPUs (AMD EPYC).", "LAK bands of the undoped cell in VASP (54 atoms): 820 s on 16 vCPUs (AMD EPYC).", "LAK bands of the undoped cell with carriers in a uniform background in VASP (54 atoms): 922 s on 16 vCPUs (AMD EPYC).", "HSE06 bands of the doped cell in VASP (54 atoms): 1,208 s on 32 vCPUs (AMD EPYC).", "HSE06 bands of the undoped cell in VASP (54 atoms): 1,446 s on 32 vCPUs (AMD EPYC).", "HSE06 bands of the undoped cell with carriers in a uniform background in VASP (54 atoms): 969 s on 32 vCPUs (Intel Xeon)."]}